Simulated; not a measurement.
{"material": "amorphous In₁₄As₅Se₇₂Te₉", "nominal_atomic_percent": {"As": 5.0, "In": 14.0, "Se": 72.0, "Te": 9.0}, "how_its_cells_were_made": "A learned potential (a NEP) cooled 6 melts of about 100 atoms (starting temperature 1200 K) at 0.7 to 2.1 K/ps, under 0.3 GPa, and another, PET-MAD, annealed them. VASP, in r²SCAN+rVV10 without spin, then relaxed each glass's atoms and volume at 0 K. The melts were cooled under a load, which was chosen to bring six trial glasses near their measured densities. So fast a quench leaves more disorder than a real glass has, and the composition may really crystallise or unmix.", "cell": "Number 1 of 6. One cell's values scatter about the glass's.", "atoms_in_the_cell": {"As": 5, "In": 13, "Se": 70, "Te": 9}, "structure": {"method": "A learned potential's quench, last relaxed in r²SCAN+rVV10 by our DFT code.", "cubic_cell_side_angstrom": 14.332, "positions_angstrom": {"As": [[8.28, 10.58, 7.59], [12.65, 13.69, 7.37], [13.1, 12.78, 10.7], [9.38, 4.3, 2.89], [7.62, 1.25, 8.2]], "In": [[9.43, 1.88, 13.58], [13.86, 5.72, 2.27], [7.72, 5.11, 14.16], [0.81, 7.74, 13.17], [2.67, 1.59, 13.8], [5.45, 3.08, 12.0], [2.9, 1.02, 10.34], [10.98, 2.84, 7.77], [12.54, 5.55, 10.4], [9.08, 4.49, 10.79], [1.97, 4.31, 11.68], [2.02, 8.81, 2.59], [12.43, 9.11, 1.93]], "Se": [[10.06, 0.28, 11.61], [1.21, 10.44, 10.75], [3.11, 13.01, 9.25], [7.62, 2.24, 10.44], [0.84, 12.51, 11.86], [10.46, 0.39, 7.16], [8.67, 8.21, 7.31], [6.34, 8.04, 2.09], [3.67, 7.56, 4.27], [1.29, 6.15, 8.26], [11.88, 10.2, 6.44], [11.13, 12.41, 2.09], [11.96, 13.64, 12.66], [13.86, 3.2, 2.83], [13.61, 1.0, 5.8], [9.55, 6.31, 4.19], [12.46, 3.85, 5.85], [5.66, 1.78, 6.97], [2.33, 13.9, 1.14], [4.87, 13.03, 7.71], [6.89, 13.36, 8.88], [11.58, 3.16, 10.26], [2.68, 11.2, 3.62], [13.82, 11.07, 0.81], [3.59, 4.4, 6.31], [1.5, 1.56, 6.35], [2.96, 7.0, 11.61], [10.56, 10.89, 8.37], [5.47, 11.33, 12.19], [5.53, 12.8, 3.55], [8.71, 2.59, 4.54], [9.23, 4.79, 7.62], [2.46, 7.79, 9.42], [10.14, 4.43, 13.3], [13.99, 8.91, 4.07], [3.66, 3.48, 9.8], [6.65, 5.5, 11.79], [6.87, 7.53, 5.99], [1.75, 6.53, 1.17], [3.7, 9.13, 6.06], [13.99, 5.32, 12.54], [4.56, 0.53, 12.32], [5.02, 7.83, 7.49], [7.26, 13.17, 5.15], [13.87, 6.65, 4.76], [13.96, 10.01, 7.45], [10.2, 6.91, 10.24], [3.84, 2.39, 3.26], [7.19, 5.12, 2.41], [10.95, 1.61, 1.4], [14.23, 2.45, 0.61], [11.97, 6.82, 0.94], [10.16, 10.29, 2.29], [13.4, 6.88, 8.39], [0.86, 1.76, 11.85], [5.05, 9.86, 1.31], [8.03, 8.01, 0.35], [0.89, 11.95, 6.81], [0.7, 12.09, 4.44], [7.26, 12.86, 12.28], [3.57, 4.03, 13.82], [6.12, 14.21, 1.73], [1.54, 10.09, 0.21], [7.01, 2.4, 14.24], [13.61, 0.38, 9.31], [13.7, 9.19, 11.5], [3.21, 4.57, 4.0], [11.17, 13.46, 4.23], [4.38, 8.67, 13.71], [8.44, 11.11, 5.24]], "Te": [[10.44, 8.11, 12.5], [9.33, 0.57, 3.07], [6.75, 9.08, 12.38], [6.14, 4.33, 6.61], [1.9, 0.85, 3.86], [9.27, 10.58, 12.04], [7.86, 12.76, 0.42], [11.21, 6.07, 6.15], [14.13, 14.24, 1.1]]}}, "density": {"method": "The volume that VASP's r²SCAN+rVV10 gave after the learned potential's quench.", "known_error": "It was about 4% under the measured density in 32 chalcogenide glasses and films.", "g_per_cm3": 4.82}, "thermal_conductivity": {"method": "Calculated by the harmonic theory of Allen and Feldman, in r²SCAN+rVV10 without spin, by our plane-wave PAW DFT code. That relaxed the cell's atoms again at its volume, to 0.003 eV/Å, and found its force constants by perturbation theory, at 300 eV and Γ. They were interpolated to 4×4×4 wavevectors. The long-ranged forces of the Born charges are left out in this cell, where the filled and empty levels at that k-point, which may be a defect's, lie within 0.5 eV, and the levels there are smeared by 0.05 eV. A mode's diffusivity sums its couplings to the others by the heat flux, and we gave that sum's delta function a Gaussian's standard deviation of 0.36 meV, which is four spacings of the lower half of the modes. The modes have Bose–Einstein statistics, and the structure is frozen at every temperature. Anharmonicity, the long free paths of sound waves, any electrons' heat and a film's interfaces are left out.", "known_error": "It usually reads low, and it failed its check on changes. For about 35 chalcogenide glasses and films at room temperature, it gave a median of about 0.75 of the measured value, and 0.6 to 1.15 for eight in ten. Most bulk selenides read about 0.7, as did Ge₂Sb₂Te₅, the best-measured film, while one laboratory's films and two Te-rich glasses mostly read high. It followed the changes among bulk Ge–Ga–Se glasses, but among like tellurides it did worse than assuming none. Other temperatures are unchecked, and many such glasses soften or crystallise below 600 K.", "at_300_k_w_per_m_k": 0.148, "along_x_y_and_z_at_300_k_w_per_m_k": [0.145, 0.166, 0.132], "by_temperature_w_per_m_k": {"100 K": 0.136, "150 K": 0.143, "200 K": 0.146, "250 K": 0.147, "300 K": 0.148, "400 K": 0.149, "500 K": 0.149, "600 K": 0.149}}, "notes_on_the_results": {"remarks": ["1 of the 6 melts showed Bragg peaks at first, and ended amorphous only when cooled again, faster."]}, "run_times": ["r²SCAN+rVV10 relaxation, perturbation theory and Allen–Feldman sums in our DFT code (97 atoms): 904 s on 16 vCPUs (AMD EPYC)."]}